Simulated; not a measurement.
{"formula": "Ag2CdGeS4", "space_group": "Pmn2_1", "property": "core-level shift in X-ray photoemission", "of": {"line": "S 2p", "reference": "2H-TaS₂, in space group 194"}, "method": {"name": "r²SCAN without spin–orbit coupling, with a core electron taken out of one atom in a supercell of 32 atoms, and the valence electrons relaxed (ΔSCF). Our own script subtracts the reference crystal's result", "program": "VASP 6.6.1, with our DFT code and pydefect 0.10.1 for a charged supercell's images", "known_error": "In our tests on 31 lines of mostly covalent crystals with a gap and no oxygen or halogen, it missed the measured shifts by 0.3 eV on average, usually too high, and by about 0.9 in diamond, AlN and ZnS, while in ionic oxides most shifts were about 1 eV too high."}, "notes": ["The hole leaves the supercell charged. The screening part includes a correction of +0.37 eV for its periodic images, with the electrons' permittivity of 6.0 to 6.5 that our DFT code gives in r²SCAN.", "Counted from the valence band's top, as the known error's measurements of such crystals are too, a shift tells as much of that top as of the atom's charge. Counted from the Fermi level, as most spectra are, the line would lie higher by up to that top's real distance from the conduction band. The top is r²SCAN's, whose error differs between kinds of state, so a small shift between two crystals with unlike tops may be the functional's.", "The sites of S are numbered as the structure lists them, and a value without a site is the mean over its atoms.", "A positive shift is a higher binding energy than the reference's. The initial-state part is from the level's depth in the ground state, and the screening part is positive where the hole is screened less well than in the reference. Satellites, vibrations and surfaces are left out.", "The level's depth is from the crystal's own cell, and the screening part from two runs of the supercell with the same settings, with the hole and without. There the hole's atom is a species of its own, and the others may have softer PAW files.", "The reference was calculated at its measured structure.", "The remaining notes are on the crystal's structure and ground state.", "r²SCAN puts Cu's and Ag's filled d levels too high, so such a compound's gap is typically 0.6 to 1.1 eV too narrow, and can close."], "values": {"binding_energy_from_the_valence_band_top_eV": 161.49, "binding_energy_shift_eV": 0.68, "initial_state_part_eV": 0.17, "screening_part_eV": 0.51, "binding_energy_from_the_valence_band_top_by_site_eV": {"S1": 161.47, "S2": 161.41, "S3": 161.54}, "binding_energy_shift_by_site_eV": {"S1": 0.66, "S2": 0.6, "S3": 0.73}, "initial_state_part_by_site_eV": {"S1": 0.14, "S2": 0.06, "S3": 0.23}, "screening_part_by_site_eV": {"S1": 0.52, "S2": 0.54, "S3": 0.49}, "counted_from": "the valence band's top", "reference_counted_from": "the Fermi level"}, "structure": {"cell": {"a": 7.79, "b": 7.096, "c": 6.656}, "sites": [["Ag", "4b", 0.242, 0.1725, 0], ["Cd", "2a", 0, 0.3583, 0.4812], ["Ge", "2a", 0, 0.6734, 0.9847], ["S", "2a", 0, 0.3809, 0.8657], ["S", "2a", 0, 0.68, 0.319], ["S", "4b", 0.2317, 0.8308, 0.8778]], "relaxed_in": "r²SCAN", "starting_structure": "a calculated one from the Materials Project"}, "ground_state": {"method": "r²SCAN", "program": "our DFT code", "energy_above_hull_meV_per_atom": 0, "magnetic_order": "none"}, "run_times": {"this_property": ["Our DFT code, r²SCAN DFPT permittivity and Born charges with their ground state (16 atoms, 96 k-points, further k-points of its own for the field's response): 1.7 min on 16 vCPUs (AMD EPYC).", "pydefect, image-charge correction: 1 s on 4 vCPUs (Intel Xeon).", "Its runs, timed or not, include those on its reference."]}}